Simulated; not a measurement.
{"formula": "TlOsF6", "space_group": "R-3m", "property": "orbital make-up of the electronic states", "method": {"name": "r²SCAN, with Löwdin's projections of the states", "program": "our DFT code", "known_error": "In our tests on 61 crystals, our DFT code and VASP agreed within 0.05 eV on a centre and 1 point on a share nine times in ten, but another choice of orbitals often changes a share by 10 to 60% of itself, and typically moves a centre by 0.1 eV, or by 0.3 for an early metal's d and 0.7 for a metal's p."}, "notes": ["Our DFT code projects the states on free atoms' orbitals, made orthogonal by Löwdin's method, and our own script averages over energy, so counts and shares are approximate.", "A shell's centre is the mean energy of the middle 80% of its filled states, over all its element's atoms, and its marks are the means around their 10% and 90% points. Its count includes its share of the bonds, so a formally empty shell has one too.", "What a shell has below the lowest energy that is counted, as in the 2s bands of N, O and F, is left out, so its count can be short.", "Energies are from the valence-band top, and states are counted down to −12 eV, or −17 for Tl 6s. A shell may have gaps between its marks, so its centre is a mean and needn't be a level. Weight in a distant band can pull a mark far out, and the centre too.", "The shares of the highest filled and the lowest empty state are means over any states that are degenerate with them. Those within 0.3 eV can differ, since a flatter band nearby can outweigh that state.", "The rest of the states lies in shells that aren't named, such as most elements' outer s, or in no orbital, as between the atoms. Most metals' empty p shells aren't projected on, so their neighbours' counts and shares take in part of that weight.", "These states are calculated without spin–orbit coupling, which would split Os 5d and Tl 6p.", "The remaining notes are on the crystal's structure and ground state.", "With spin–orbit coupling a gap in r²SCAN is usually too narrow, so it needn't be nearer the real one than the gap without.", "The magnetic orders were compared without spin–orbit coupling, which is strong on Os, and can change which is lowest.", "r²SCAN can choose the wrong magnetic order, or give one to a crystal that really has none."], "caution": "The crystal's structure or ground state is in some doubt; see the notes after the results.", "values": {"filled_shells": {"Tl 6s": {"electrons_per_atom": 2.0, "centre_eV": -2.48, "lower_mark_eV": -4.7, "upper_mark_eV": -1.8}, "Tl 6p": {"electrons_per_atom": 0.3, "centre_eV": -4.0, "lower_mark_eV": -6.4, "upper_mark_eV": -0.9}, "Os 5d": {"electrons_per_atom": 5.0, "centre_eV": -4.38, "lower_mark_eV": -6.8, "upper_mark_eV": -0.1}, "F 2p": {"electrons_per_atom": 5.5, "centre_eV": -4.0, "lower_mark_eV": -6.4, "upper_mark_eV": -2.4}}, "shares_within_0.3_eV_of_the_valence_band_top_percent": {"Os 5d": 53, "F 2p": 44, "Tl 6s": 1, "Tl 6p": 1, "the rest": 1}, "shares_within_0.3_eV_of_the_conduction_band_bottom_percent": {"Os 5d": 70, "F 2p": 28, "Tl 6p": 1, "the rest": 1}, "shares_of_the_highest_filled_state_percent": {"Os 5d": 50, "F 2p": 45, "Tl 6s": 3, "Tl 6p": 1, "the rest": 1}, "shares_of_the_lowest_empty_state_percent": {"Os 5d": 71, "F 2p": 26, "Tl 6p": 1, "the rest": 2}}, "structure": {"cell": {"a": 5.524, "c": 15.351}, "sites": [["Tl", "3a", 0, 0, 0], ["Os", "3b", 0, 0, 0.5], ["F", "18h", 0.1601, 0.8399, 0.4281]], "relaxed_in": "r²SCAN", "starting_structure": "a calculated one from the Alexandria database"}, "ground_state": {"method": "r²SCAN", "program": "our DFT code", "energy_above_hull_meV_per_atom": 30, "magnetic_order": "antiferromagnetic"}, "notes_on_the_results": {"notes": ["The remaining notes are on the crystal's structure and ground state.", "The crystal lies 30 meV per atom above another structure of this formula, one from our own calculations in space group R-3.", "Without a U, the gap in r²SCAN of a compound with moments on an open d shell can be several times too narrow."]}, "run_times": {"this_property": ["Our DFT code, r²SCAN single point with density of states (16 atoms, 75 k-points, 864-point k-mesh for the density of states, spin-polarised): 1.7 min on 16 vCPUs (Intel Xeon)."]}}